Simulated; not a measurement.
{"material": "amorphous Si₈₈B₁₂ oxynitride with 85% N", "family": "silicate glasses and oxynitrides", "design": {"base": "Si", "second": "B", "second_percent": 12, "third": null, "third_percent": 0, "fourth": null, "fourth_percent": 0, "nitrogen": 85}, "nominal_atomic_percent": {"B": 5.08, "N": 49.0, "O": 8.65, "Si": 37.27}, "method": "One cell of this glass, which learned potentials quenched from the melt and DFT then relaxed. One cell's values scatter about the glass's. Springs kept the hot anions from pairing. So fast a quench leaves more disorder than a real glass has, and the composition may really crystallise or unmix. VASP then calculated the cells in r²SCAN+rVV10 at one k-point, without spin. A cell counts as relaxed if no force is over 0.15 eV/Å. A learned potential proposes how the ions follow a strain or a field, and directions in which it slides are pinned. That can leave one cell's modulus a fifth too high. The moduli are Voigt's averages, an upper bound. Neighbours are counted within 1.32 times the cation's usual distance to its three nearest anions, and their means are over the cations. The mean bond length averages each kind of bond's median. The formation energy is from the elements' crystals and molecules, whose runs had their own cutoff and k-meshes, with no correction. The electrons' responses are plain r²SCAN's. The spectrum is of independent electrons on a finer mesh, with the empty bands raised by HSE06's shift. Tauc's line is fitted where α is 30,000 to 200,000 per cm, and no gap is given where it ends well below the cells' lowest transitions. The index is at 633 nm, from ε∞ in a finite field, with that spectrum's dispersion.", "check_against_measurements": {"summary": "Against measurements on dense films and bulk glasses of oxides and oxynitrides, this method's mean error, and its root-mean-square error in a change, were: density 1% low and 5% (45 cases); Young's modulus 18% low and 21% (29 cases); index 1% high and 3% (34 cases); dielectric constant κ 3% low and 37% (76 cases); Tauc gap 13% low and 23% (31 cases, and 1 with no value). Over amorphous materials of all sorts, they were 1% high and 2% for 50 bond lengths, and 1% high and 13% for 53 coordination numbers. No formation energy or thermal conductivity was compared.", "properties": {"density": {"bar": "met", "least_change_taken_as_resolved": "12%"}, "Young's modulus": {"bar": "missed, with an error in a change of 21% (23% among films), against a bar of 11% and 64% for predicting no change", "least_change_taken_as_resolved": "26%"}, "refractive index": {"bar": "missed, with an error in a change of 4.1% among films, against a bar of 3.5% and 19% for predicting no change", "least_change_taken_as_resolved": "7%"}, "dielectric constant κ": {"bar": "missed, with an error in a change of 37% (45% among films), against a bar of 15% and 90% for predicting no change", "least_change_taken_as_resolved": "45%"}, "Tauc gap": {"bar": "missed, with an error in a change of 23%, against a bar of 9% and 39% for predicting no change", "least_change_taken_as_resolved": "26%"}, "mean bond length": {"bar": "missed, with an error in a change of 2.7% among films, against a bar of 2% and 22% for predicting no change", "least_change_taken_as_resolved": "4%"}, "mean coordination number": {"bar": "missed, with an error in a change of 13% (15% among films), against a bar of 10% and 69% for predicting no change", "least_change_taken_as_resolved": "17%"}}}, "atoms_in_the_cell": {"B": 5, "N": 49, "O": 8, "Si": 37}, "density_g_per_cm3": 2.98, "youngs_modulus_gpa": 228.291, "mean_coordination": 3.929, "mean_bond_length_angstrom": 1.707, "formation_energy_ev_per_atom": -1.264, "bulk_modulus_gpa": 147.905, "shear_modulus_gpa": 91.849, "failures": [], "structure_from_the_learned_potential": {"cubic_cell_side_angstrom": 10.208, "positions_angstrom": {"B": [[1.122, 6.765, 6.46], [2.965, 3.438, 7.114], [7.531, 9.46, 8.437], [3.48, 9.99, 6.771], [5.264, 5.926, 0.295]], "N": [[6.892, 9.164, 4.677], [3.376, 4.698, 7.796], [10.074, 3.755, 1.524], [8.033, 0.585, 8.796], [8.963, 2.242, 4.49], [6.199, 3.16, 5.052], [9.586, 9.726, 3.325], [3.448, 9.262, 8.002], [6.332, 9.202, 7.607], [5.171, 5.19, 5.922], [5.249, 9.397, 10.032], [2.336, 0.459, 6.145], [5.279, 4.703, 9.732], [1.978, 2.559, 7.767], [4.209, 7.477, 5.786], [1.444, 6.625, 5.022], [5.288, 2.007, 1.088], [2.199, 7.012, 7.364], [9.07, 7.322, 4.445], [6.835, 3.348, 7.751], [6.282, 6.973, 0.428], [9.845, 4.278, 8.736], [7.622, 5.685, 8.627], [7.267, 1.131, 6.318], [4.012, 6.533, 3.576], [4.632, 0.234, 5.993], [3.481, 3.011, 5.768], [4.363, 3.935, 3.113], [6.706, 1.167, 3.055], [0.746, 9.541, 8.023], [0.58, 1.638, 9.863], [1.976, 10.037, 1.793], [7.688, 3.537, 0.185], [9.214, 9.559, 6.043], [2.431, 2.469, 1.742], [9.521, 5.08, 3.771], [7.584, 3.448, 2.733], [8.121, 5.07, 6.13], [9.204, 6.383, 0.39], [9.702, 9.326, 0.6], [3.877, 5.94, 0.8], [2.373, 8.916, 3.937], [9.968, 6.874, 7.117], [4.848, 9.121, 2.484], [0.677, 7.483, 2.328], [8.359, 8.314, 8.712], [7.249, 8.976, 1.967], [3.793, 1.194, 3.579], [2.02, 4.164, 10.035]], "O": [[8.424, 1.141, 1.124], [6.714, 6.252, 4.086], [4.715, 7.018, 8.357], [1.485, 7.744, 9.858], [2.022, 5.049, 2.495], [5.457, 1.436, 8.631], [10.006, 1.671, 6.946], [3.213, 0.968, 9.929]], "Si": [[4.827, 0.91, 10.027], [5.252, 6.512, 4.767], [8.952, 1.132, 5.855], [3.632, 5.402, 2.408], [8.236, 5.889, 4.629], [6.662, 4.203, 6.304], [5.822, 8.501, 1.142], [9.021, 5.451, 7.607], [2.928, 7.45, 4.598], [1.238, 0.982, 7.312], [0.236, 6.533, 3.733], [6.255, 9.961, 6.077], [7.285, 2.362, 4.055], [9.596, 8.558, 7.443], [4.057, 2.408, 2.354], [3.357, 9.86, 2.899], [4.664, 3.843, 4.838], [7.827, 6.962, 9.701], [3.524, 1.352, 5.265], [8.652, 8.903, 4.591], [0.994, 9.101, 2.874], [1.001, 3.235, 8.981], [9.234, 3.572, 3.085], [1.949, 1.169, 0.717], [7.062, 2.371, 1.501], [6.91, 1.67, 7.915], [4.967, 8.649, 8.484], [8.679, 9.816, 1.878], [3.535, 4.814, 9.567], [0.187, 7.65, 0.671], [6.785, 4.269, 9.156], [9.16, 4.521, 0.207], [6.297, 9.769, 3.185], [3.837, 6.309, 7.117], [1.557, 3.891, 1.457], [9.382, 0.613, 9.93], [1.978, 8.375, 8.407]]}}, "structure_relaxed_by_dft": {"cubic_cell_side_angstrom": 10.206, "positions_angstrom": {"B": [[1.125, 6.758, 6.464], [2.964, 3.437, 7.115], [7.523, 9.455, 8.437], [3.475, 9.987, 6.765], [5.266, 5.923, 0.29]], "N": [[6.896, 9.154, 4.678], [3.373, 4.701, 7.791], [10.068, 3.749, 1.526], [8.036, 0.581, 8.787], [8.972, 2.241, 4.489], [6.207, 3.167, 5.05], [9.581, 9.725, 3.325], [3.446, 9.26, 7.998], [6.332, 9.188, 7.602], [5.169, 5.189, 5.933], [5.254, 9.401, 10.025], [2.331, 0.461, 6.135], [5.275, 4.701, 9.716], [1.978, 2.557, 7.765], [4.211, 7.475, 5.784], [1.453, 6.61, 5.024], [5.284, 2.004, 1.087], [2.2, 7.009, 7.362], [9.079, 7.319, 4.442], [6.854, 3.344, 7.746], [6.278, 6.969, 0.432], [9.836, 4.272, 8.731], [7.62, 5.677, 8.632], [7.272, 1.128, 6.31], [4.011, 6.539, 3.573], [4.632, 0.233, 5.981], [3.479, 3.01, 5.764], [4.359, 3.943, 3.117], [6.693, 1.163, 3.053], [0.754, 9.546, 8.024], [0.576, 1.641, 9.87], [1.972, 10.047, 1.798], [7.683, 3.527, 0.189], [9.219, 9.562, 6.042], [2.428, 2.478, 1.737], [9.524, 5.073, 3.778], [7.583, 3.439, 2.732], [8.115, 5.084, 6.135], [9.213, 6.378, 0.379], [9.7, 9.326, 0.6], [3.877, 5.933, 0.8], [2.371, 8.918, 3.938], [9.967, 6.875, 7.12], [4.84, 9.122, 2.479], [0.673, 7.489, 2.333], [8.351, 8.313, 8.714], [7.241, 8.974, 1.962], [3.787, 1.199, 3.572], [2.005, 4.172, 10.025]], "O": [[8.408, 1.137, 1.125], [6.714, 6.253, 4.102], [4.712, 7.014, 8.363], [1.492, 7.749, 9.866], [2.017, 5.058, 2.484], [5.468, 1.438, 8.629], [9.999, 1.67, 6.963], [3.212, 0.976, 9.928]], "Si": [[4.826, 0.911, 10.021], [5.245, 6.508, 4.766], [8.957, 1.134, 5.854], [3.63, 5.408, 2.409], [8.24, 5.891, 4.631], [6.663, 4.204, 6.305], [5.814, 8.497, 1.139], [9.02, 5.448, 7.61], [2.925, 7.452, 4.601], [1.24, 0.979, 7.307], [0.247, 6.523, 3.729], [6.255, 9.956, 6.076], [7.284, 2.354, 4.056], [9.593, 8.562, 7.448], [4.051, 2.418, 2.352], [3.354, 9.861, 2.899], [4.666, 3.839, 4.841], [7.826, 6.958, 9.701], [3.525, 1.349, 5.259], [8.655, 8.899, 4.593], [0.991, 9.11, 2.876], [0.992, 3.231, 8.973], [9.229, 3.567, 3.086], [1.944, 1.172, 0.717], [7.053, 2.367, 1.501], [6.92, 1.669, 7.908], [4.965, 8.646, 8.478], [8.676, 9.806, 1.879], [3.529, 4.805, 9.562], [0.19, 7.649, 0.675], [6.782, 4.261, 9.154], [9.153, 4.521, 0.21], [6.296, 9.758, 3.188], [3.845, 6.308, 7.112], [1.551, 3.894, 1.45], [9.379, 0.614, 9.923], [1.98, 8.372, 8.408]]}}, "run_times": ["melt and quench on the learned potential PET-MAD-S 1.6 (with VASP's single points, to correct its pressure), 6 runs (97 to 99 atoms): 3,189 to 4,497 s each on 4 vCPUs (Intel Xeon).", "r²SCAN+rVV10 relaxation in VASP, 6 runs (97 to 99 atoms): 163 to 507 s each on 16 vCPUs (AMD EPYC, Intel Xeon).", "r²SCAN response to a field in VASP, 4 runs (97 to 99 atoms): 608 to 880 s each on 16 vCPUs (AMD EPYC).", "r²SCAN+rVV10 force constants in VASP, 4 runs (97 to 99 atoms): 382 to 619 s each on 16 vCPUs (AMD EPYC, Intel Xeon).", "r²SCAN+rVV10 elastic constants in VASP, 6 runs (97 to 99 atoms): 424 to 892 s each on 16 vCPUs (AMD EPYC, Intel Xeon).", "HSE06 levels in VASP, 4 runs (97 to 99 atoms): 65 to 130 s each on 16 vCPUs (AMD EPYC, Intel Xeon).", "r²SCAN optical spectrum in VASP, 4 runs (97 to 99 atoms): 202 to 447 s each on 16 vCPUs (AMD EPYC, Intel Xeon)."]}